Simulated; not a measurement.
{"formula": "AlGeO3", "space_group": "P-31m", "property": "point defect", "of": {"defect": "O vacancy"}, "method": {"name": "r²SCAN supercell at one k-point, searched from several starting structures in PBEsol, corrected for its size, and set against HSE06's band edges", "program": "VASP 6.6.1, with our DFT code for the band edges and the permittivity, and pydefect 0.10.1 for the correction", "known_error": "Seven anion vacancies' levels were 0.6 eV from measured ones on average; formation energies were 0.5 eV off for Schottky and Frenkel pairs, nearly all in halides, and a like calculation of neutral oxygen vacancies was 0.8 eV off."}, "notes": ["Charges from +2 to −2 were calculated, in a supercell of 80 atoms whose images lie 9.6 Å apart. There, at one mean-value k-point, away from Γ, VASP relaxed twelve defect structures with PBEsol, and then, with r²SCAN, the best at each charge that the defect held. A relaxation stops, often at its first step in the second functional, once it is predicted to gain under 4 meV more in the first or 8 meV in the second, and that gain is counted. One that runs out of steps may have up to 50 meV left. The size correction (after Kumagai and Oba) uses a static permittivity of 6.8 to 9.9 by axis.", "The remaining notes are on the crystal's structure and ground state.", "The gap in r²SCAN is typically 20 to 30% too narrow, by our tests."], "caution": "Some of these results are doubtful; see the notes after them.", "structure": {"cell": {"a": 4.822, "c": 5.785}, "sites": [["Al", "2c", "1/3", "2/3", 0], ["Ge", "2e", 0, 0, 0.2916], ["O", "6k", 0.3446, 0, 0.1798]], "relaxed_in": "r²SCAN", "starting_structure": "a calculated one from the Open Quantum Materials Database"}, "values": {"host_band_gap_eV": 5.04, "stable_charges": [2, 1, 0], "transition_levels": [{"charges": "+2/+1", "above_valence_band_eV": 1.35, "below_conduction_band_eV": 3.69}, {"charges": "+1/0", "above_valence_band_eV": 1.73, "below_conduction_band_eV": 3.31}], "formation_energy_with_fermi_level_at_valence_band_top_eV": {"+2": -1.12, "+1": 0.23, "0": 1.96}, "formation_energy_with_fermi_level_in_mid_gap_eV": 1.96, "growth_for_these_energies": {"favours_the_defect": "most", "chemical_potentials_from_elements_at_0_K_eV": {"O": -2.73}, "in_equilibrium_with": ["the phases into which the crystal would decompose, in its place", "elemental Ge", "solid GeO₂ from the Materials Project"]}, "unpaired_electrons": {"+2": 0, "+1": 1, "0": 0}, "capture_of_a_carrier": {"charge_before": 1, "captures": "electron", "zero_phonon_line_eV": 3.31, "relaxation_energy_eV": 1.29, "mean_phonon_energy_meV": 58, "huang_rhys_factor": 22.0, "classical_barrier_to_nonradiative_capture_eV": 0.8, "emission_peak_if_radiative_eV": 2.02, "emission_width_at_300_K_eV": 0.72}}, "ground_state": {"method": "r²SCAN", "program": "our DFT code", "energy_above_hull_meV_per_atom": 19, "magnetic_order": "none"}, "notes_on_the_results": {"notes": ["Aligned by the mean electrostatic potential, HSE06's valence-band top lies 0.61 eV below r²SCAN's, and its conduction-band bottom 0.30 eV above r²SCAN's, whose gap is 4.13 eV with the supercell's settings. Unless it is said below, a deep level stays put while those edges move, so its depth changes by that edge's shift.", "At a charge of 0, its nearest Ge (at first 1.78 Å away) moves about 0.3 Å inwards, and its 2 nearest Al (at first 1.89 Å away) move about 0.15 Å outwards. At a charge of +1, with one unpaired electron and 42% of the atoms' spin on one Ge, its nearest Ge (at first 1.78 Å away) moves by under 0.05 Å on average, and its 2 nearest Al (at first 1.89 Å away) move about 0.25 Å outwards. At a charge of +2, one Ge atom nearby moves 1.0 Å away from the site, and then has 3 O at 1.76 to 2.05 Å.", "These energies put the crystal 19 meV per atom above its competing phases of other formulas, which is within the functional's error, so it is taken as level with them, which narrows the chemical potentials' range or fixes them.", "At a charge of +1 the defect can capture an electron from the conduction-band bottom, which frees 3.31 eV. The atoms then move, by 3.0 amu^½ Å in mass-weighted distance, and give 1.29 eV to phonons, so the emission peaks at 2.02 eV. Of that relaxation, 0.31 eV is the correction for the cell's size, mostly for the ions' polarisation beyond it. The motion and its forces are only those within the cell. By the forces that set off that motion, the phonons' mean energy is 58 meV, and so the Huang–Rhys factor is 22. That makes the band 0.64 eV wide at half its height in the cold, and 0.72 eV at 300 K. The two states' parabolas cross 0.80 eV up, which is the classical barrier to capture without light. Any error in HSE06's gap passes into these energies. Stiff modes rule the phonons' mean energy, so the Huang–Rhys factor is a lower bound. The electron is taken from its band's edge, though by this method it first traps itself in this crystal, by perhaps 0.24 eV, which would lower the zero-phonon line by as much. In our tests in GaN, this method's emission peaks were 0.15 to 0.9 eV too low.", "O₂ is taken as no richer than at 1000 K and 1 bar, and all else is at 0 K. With the Fermi level less than 0.56 eV above the valence-band top its energy is below zero, so it would form until it had pushed the Fermi level back.", "Only the nearest neighbours are listed, so longer bonds may be left out. HSE06 often makes so wide a gap too narrow, by a few tenths of an eV or, in the widest, by over 2 eV, so levels may lie further from one edge or both than is given, and one just inside the true gap may be missed. The edges' error also passes into the formation energies of charged states, and of those with a shallow or localised carrier."]}, "run_times": {"this_property": ["Our DFT code, r²SCAN single point (10 atoms, 81 k-points): 8 s on 4 vCPUs (AMD EPYC 7R43).", "Our DFT code, HSE06 single point with band energies (10 atoms, 4×4×4 k-mesh, bands at 1 k-point): 8 s on 16 vCPUs (AMD EPYC).", "Our DFT code, r²SCAN single point with band energies (10 atoms, 180 k-points, bands at 4 k-points): 6 s on 4 vCPUs (Intel Xeon 6975P-C).", "Our DFT code, r²SCAN DFPT Γ-point phonons, permittivity and Born charges with their ground state (10 atoms, 81 k-points, further k-points of its own for the field's response): 22 s on 4 vCPUs (AMD EPYC 9R45).", "pydefect, finite-size charge corrections, 12 runs: 2 to 4 s each on 4 vCPUs (AMD EPYC), summing to 35 s.", "Its runs, timed or not, include those on the perfect crystal, and any on an element, but not those behind its hull of competing phases."]}}